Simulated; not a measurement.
{"formula": "SrAuGa2Sn", "space_group": "Imm2", "property": "relaxed structure and formation energy", "method": {"name": "r²SCAN", "program": "our DFT code", "known_error": "On alloys and other crystals with few anions or none in our tests, it missed measured formation enthalpies by 0.05 eV per atom and volumes by 1.5% on average. Its competing phases and elements may have used one too. Put on one zero, their energies agreed within 0.13 meV per atom in nine of ten, but about one magnetic run in fifty ended in another state."}, "notes": ["A learned potential took the relaxation's first steps, and DFT finished it. No distortion of lower symmetry was looked for, except any that an order of spins or orbitals brings, so the crystal may be unstable against one.", "The values with spin–orbit coupling rest on a further run, with no atom moved. All the others leave it out. In our tests on six compounds, our DFT code and VASP differed by 0.01 eV per atom on average in the coupling's effect on the formation energy.", "The hull is built from a list of measured and predicted phases of these elements, in the same method. Most of those were relaxed by a learned potential and then loosely by DFT, which in a few left the potential's cell as it was.", "In our tests the cohesive energies of 22 transition metals missed by 0.4 eV per atom on average, and a compound carries its elements' errors in proportion.", "The states at the Fermi level are averaged over about 0.1 eV.", "A label such as Ga1 counts that element's sites, in the structure's order.", "The formation energy is relative to fcc Sr (ferromagnetic in r²SCAN, unlike the real metal; the moments lower that metal by about 8 meV per Sr atom), fcc Au, α-Ga and grey Sn.", "Our list of phases has no other structure of this formula, so none was compared.", "r²SCAN puts grey tin, the reference for Sn, about 0.1 eV per atom too far below white tin, the metal (against the real difference in Mehl et al., arXiv:2010.07168). So a metal's formation energy can be about 0.1 eV too high for each Sn atom, as our fit to measured intermetallics also finds, with a wide scatter. That changes its energy above the hull only where elemental Sn is a competing phase."], "values": {"formation_energy_eV_per_atom": -0.544, "energy_above_hull_meV_per_atom": 14, "cohesive_energy_eV_per_atom": 3.38, "band_gap_eV": 0.0, "states_at_fermi_level_per_eV_per_atom": 0.3, "unenhanced_sommerfeld_coefficient_mJ_per_K2_per_mol_of_atoms": 0.7, "density_g_per_cm3": 7.78, "volume_Å3_per_atom": 23.16, "magnetic_order": "none", "formation_energy_with_spin_orbit_eV_per_atom": -0.555, "band_gap_with_spin_orbit_eV": 0.0, "states_at_fermi_level_with_spin_orbit_per_eV_per_atom": 0.3, "dimensions_of_bonding": 3, "is_polar": true, "nearest_neighbours_Å": {"Au–Ga": 2.52, "Ga–Sn": 2.75, "Sr–Ga": 3.41}, "neighbours": {"Sr": "8 Ga (4 at 3.41, 2 at 3.52 and 2 at 3.74 Å), 4 Au at 3.46 Å and 4 Sn (2 at 3.57 and 2 at 3.69 Å)", "Au": "3 Ga (1 at 2.52 and 2 at 2.70 Å), 2 Sn at 2.76 Å and 4 Sr at 3.46 Å", "Ga1": "1 Au at 2.52 Å, 2 Sn at 2.75 Å, 2 Ga at 2.81 Å and 4 Sr at 3.41 Å", "Ga2": "2 Au at 2.70 Å, 2 Ga at 2.81 Å, 4 Sn at 3.20 Å and 4 Sr (2 at 3.52 and 2 at 3.74 Å) [distorted cuboctahedron]", "Sn": "6 Ga (2 at 2.75 and 4 at 3.20 Å), 2 Au at 2.76 Å and 4 Sr (2 at 3.57 and 2 at 3.69 Å) [distorted cuboctahedron]"}, "lowest_mixture_of_other_formulas": [{"formula": "SrAuGa3", "space_group": "Cmcm", "share_of_atoms": 0.667, "formation_energy_eV_per_atom": -0.593, "structure_is_by_analogy": true}, {"formula": "SrAuSn", "space_group": "Pnma", "share_of_atoms": 0.2, "formation_energy_eV_per_atom": -0.815, "structure_is_from": "the Materials Project"}, {"formula": "Sn", "share_of_atoms": 0.133}], "energy_above_that_mixture_meV_per_atom": 14}, "structure": {"cell": {"a": 4.659, "b": 4.38, "c": 11.347}, "sites": [["Sr", "2a", 0, 0, 0], ["Au", "2a", 0, 0, 0.3825], ["Ga", "2a", 0, 0, 0.6044], ["Ga", "2b", 0, 0.5, 0.2427], ["Sn", "2b", 0, 0.5, 0.7517]], "relaxed_in": "r²SCAN", "before_relaxation": {"source": "a calculated one from the Alexandria database", "space_group": "Imm2", "cell": {"a": 4.514, "b": 4.553, "c": 11.649}, "sites": [["Sr", "2a", 0, 0, 0], ["Au", "2a", 0, 0, 0.3911], ["Ga", "2a", 0, 0, 0.609], ["Ga", "2b", 0, 0.5, 0.2565], ["Sn", "2b", 0, 0.5, 0.7484]]}}, "notes_on_the_results": {"notes": ["No moments survive from a start with parallel spins."]}, "run_times": {"relaxation_and_ground_state": ["The learned potential PET-MAD, first guess at the structure, which DFT may not use (5 atoms): 11 s on 4 vCPUs (AMD EPYC).", "Our DFT code, r²SCAN single point, 4 runs (5 atoms): from 9 s (256 k-points, light settings) to 21 s (864 k-points) on 4 vCPUs (AMD EPYC), summing to 55 s.", "Our DFT code, r²SCAN relaxation (5 atoms, 320 k-points, 12 steps): 47 s on 4 vCPUs (AMD EPYC).", "Our DFT code, r²SCAN relaxation (5 atoms, 864 k-points, 5 steps): 17 s on 16 vCPUs (AMD EPYC).", "Our DFT code, r²SCAN single point with band energies (5 atoms, 432 k-points, bands at 306 k-points): 44 s on 4 vCPUs (AMD EPYC).", "Our DFT code, r²SCAN single point with density of states (5 atoms, 147 k-points, 1,176-point k-mesh for the density of states): 23 s on 4 vCPUs (AMD EPYC).", "Our DFT code, r²SCAN+SOC single point with density of states (5 atoms, 147 k-points, 1,176-point k-mesh for the density of states): 30 s on 16 vCPUs (AMD EPYC).", "Together these used 25 vCPU-minutes."]}}